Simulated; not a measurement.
{"formula": "Tc(SO4)2", "space_group": "C2/c", "property": "orbital make-up of the electronic states", "method": {"name": "r²SCAN+rVV10, with Löwdin's projections of the states", "program": "our DFT code", "known_error": "In our tests on 61 crystals, our DFT code and VASP agreed within 0.05 eV on a centre and 1 point on a share nine times in ten, but another choice of orbitals often changes a share by 10 to 60% of itself, and typically moves a centre by 0.1 eV, or by 0.3 for an early metal's d and 0.7 for a metal's p."}, "notes": ["Our DFT code projects the states on free atoms' orbitals, made orthogonal by Löwdin's method, and our own script averages over energy, so counts and shares are approximate.", "A shell's centre is the mean energy of the middle 80% of its filled states, over all its element's atoms, and its marks are the means around their 10% and 90% points. Its count includes its share of the bonds, so a formally empty shell has one too.", "What a shell has below the lowest energy that is counted, as in the 2s bands of N, O and F, is left out, so its count can be short.", "Energies are from the valence-band top, and states are counted down to −12 eV. A shell may have gaps between its marks, so its centre is a mean and needn't be a level. Weight in a distant band can pull a mark far out, and the centre too.", "The shares of the highest filled and the lowest empty state are means over any states that are degenerate with them. Those within 0.3 eV can differ, since a flatter band nearby can outweigh that state.", "The rest of the states lies in shells that aren't named, such as most elements' outer s, or in no orbital, as between the atoms. Most metals' empty p shells aren't projected on, so their neighbours' counts and shares take in part of that weight.", "The remaining notes are on the crystal's structure and ground state.", "Without a U, the gap in r²SCAN+rVV10 of a compound with moments on an open d shell can be several times too narrow.", "r²SCAN+rVV10 can choose the wrong magnetic order, or give one to a crystal that really has none."], "structure": {"cell": {"a": 12.395, "b": 6.67, "c": 9.207, "beta": 129.46}, "sites": [["Tc", "4e", 0, 0.0154, 0.25], ["S", "8f", 0.0919, 0.2481, 0.5431], ["O", "8f", 0.0529, 0.2298, 0.1511], ["O", "8f", 0.0792, 0.2042, 0.6907], ["O", "8f", 0.1618, 0.0707, 0.526], ["O", "8f", 0.1573, 0.4355, 0.5754]], "relaxed_in": "r²SCAN+rVV10", "starting_structure": "a calculated one from the Alexandria database"}, "values": {"filled_shells": {"Tc 4d": {"electrons_per_atom": 4.8, "centre_eV": -2.99, "lower_mark_eV": -7.8, "upper_mark_eV": -0.1}, "S 3p": {"electrons_per_atom": 1.3, "centre_eV": -6.9, "lower_mark_eV": -8.1, "upper_mark_eV": -3.4}, "O 2p": {"electrons_per_atom": 4.8, "centre_eV": -3.75, "lower_mark_eV": -7.9, "upper_mark_eV": -1.2}}, "shares_within_0.3_eV_of_the_valence_band_top_percent": {"Tc 4d": 51, "O 2p": 46, "S 3p": 1, "the rest": 2}, "shares_within_0.3_eV_of_the_conduction_band_bottom_percent": {"Tc 4d": 80, "O 2p": 17, "S 3p": 1, "the rest": 3}, "shares_of_the_highest_filled_state_percent": {"Tc 4d": 50, "O 2p": 47, "S 3p": 1, "the rest": 2}, "shares_of_the_lowest_empty_state_percent": {"Tc 4d": 80, "O 2p": 15, "S 3p": 2, "the rest": 3}}, "ground_state": {"method": "r²SCAN+rVV10", "program": "our DFT code", "energy_above_hull_meV_per_atom": 11, "magnetic_order": "antiferromagnetic"}, "run_times": {"this_property": ["Our DFT code, r²SCAN+rVV10 single point with density of states (22 atoms, 5×5×5 k-mesh, 10×10×10 k-mesh for the density of states, spin-polarised): 6.2 min on 16 vCPUs (Intel Xeon)."]}}